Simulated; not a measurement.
{"material": "Aem2 Ta₃S₂(010) on Fm-3m NiSi₂(110)", "family": "joints between two conductors", "design": {"substrate": "NiSi2", "film": "Ta3S2", "fit": 1}, "method": "One abrupt interface between two stoichiometric slabs in vacuum, at 0 K, with the film strained to the substrate. Indices are on the axes of each space group's standard setting. Each crystal was relaxed beforehand in r²SCAN+rVV10 in VASP. The learned potential PET-MAD ranked its faces and endings, and with D3 chose the arrangement, and but for magnetic metals and some other magnets set the film's thinning and inner displacements and each slab's far face, which DFT holds as they are. r²SCAN+rVV10 in our DFT code (PAW, 480 eV, dipole correction) relaxed up to 6 Å on each side of the interface, and the same atoms of each slab alone, for up to three pairs of endings. The values are those of the pair with the highest work of separation less the cost of its two cuts, which is the potential's less what the bare slabs gain in DFT.", "check_against_measurements": {"summary": "The works were compared with published values for 30 pairs. The 6 pairs of solid elements, whose values rest on estimated surface energies, were 0.27 J/m² off (root mean square), but the 24 of a metal on a carbide, nitride or boride, mostly measured as liquid drops and then raised by 28% (the median by which the solid metals' calculated surface energies exceed their liquids' measured surface tensions), were 1.3 J/m² too high on average, and their differences hardly beat predicting none (1.15 against 1.26 J/m²). The work functions of 41 faces, nearly all of elements, were 0.31 eV off, and 0.11 eV too low on average. Works between other compounds, and the distance, are unchecked. About a fifth of the library was added after this comparison: most of its magnets, ordered alloys and semimetals, every crystal of over 24 atoms, and those with Pr, Nd or a noble gas.", "properties": {"work of separation": {"bar": "missed, with an error in a change of 1.18 J/m², against a bar of 0.45 and 1.44 for predicting no change", "least_change_taken_as_resolved": "1.45 J/m²"}, "contact potential": {"bar": "missed, with an error in a change of 0.41 eV, against a bar of 0.30 and 0.82 for predicting no change", "least_change_taken_as_resolved": "0.45 eV"}}}, "warnings": ["Nothing tests how far the two crystals would react in time, or whether this interface could be grown. Other faces, endings or oxygen contents can give very different values."], "substrate": {"formula": "NiSi2", "space_group": "Fm-3m", "lattice_lengths_A": [5.375, 5.375, 5.375], "face": "(110)", "cells_in_the_ending": 1, "outer_planes_before_relaxing": "NiSi₂, NiSi₂ at 1.9 Å", "on_the_relaxed_bare_face": "each element's outermost atom lies at a depth of 0.0 Å for Si and 0.1 Å for Ni", "bare_work_function_eV": 4.7}, "film": {"formula": "Ta3S2", "space_group": "Aem2", "lattice_lengths_A": [7.476, 17.226, 5.619], "face": "(010)", "cells_in_the_ending": 1, "outer_planes_before_relaxing": "S₂, Ta₂S₂ at 1.2 Å, Ta₂ at 2.2 Å", "on_the_relaxed_bare_face": "each element's outermost atom lies at a depth of 0.0 Å for S and 1.3 Å for Ta", "note": "The lattice lengths are the unstrained crystal's, and the bare levels the strained film's.", "bare_work_function_eV": 4.92}, "fit": "1 cell of Ta₃S₂(010) on 2 of NiSi₂(110), with [001] along [001], in 40.9 Å² and 82 atoms; the film is strained by +1.7% and −4.4% in the plane and +1.7% along its normal", "values": {"work_of_separation_J_per_m2": 0.47, "shortest_distance_across_A": 2.24, "contact_potential_eV": 0.22}, "standard_errors": {}, "definitions": {"work_of_separation_J_per_m2": "The energy to part the interface into two relaxed slabs, with the film still strained.", "shortest_distance_across_A": "The shortest distance between an atom of the substrate and one of the film.", "contact_potential_eV": "The film's work function less the substrate's, on the bare faces that join."}, "search": ["the learned potential PET-MAD, with D3's dispersion, relaxed 32 placings, and has a work of separation of 0.61 J/m² for this one", "NiSi₂ ends, before relaxing and in one cell of its face, in NiSi₂, NiSi₂ at 1.9 Å", "Ta₃S₂ ends, before relaxing and in one cell of its face, in S₂, Ta₂S₂ at 1.2 Å, Ta₂ at 2.2 Å"], "other_endings": [], "bonding": "shortest distance across 2.24 Å (S–Si, the film's atom first); contacts within 1.17 times their covalent radii and 0.7 Å of both atoms' shortest: S–Si 2.4 per nm² at 2.24 Å, S–Ni 2.4 per nm² at 2.28 Å, Ta–Si 2.4 per nm² at 3.03 Å", "structure": {"cell_A": [[0.0, 5.375, 0.0], [-7.601, 0.0, 0.0], [0.0, 0.0, 43.2]], "symbols": "Ni Si Si Ni Si Si Ni Si Si Ni Si Si Ni Si Si Ni Si Si Ni Si Si Ni Si Si Ni Si Si Ni Si Si Ni Si Si Ni Si Si Ni Si Si Ni Si Si S S Ta Ta S S Ta Ta Ta Ta Ta Ta Ta Ta S S Ta Ta S S S S Ta Ta S S Ta Ta Ta Ta Ta Ta Ta Ta S S Ta Ta S S", "substrate_atoms": 42, "positions_from_the_learned_potential_A": [[-3.8, 0.0, 6.95], [-1.9, 1.43, 6.84], [-1.9, 3.95, 6.84], [-1.9, 2.69, 8.89], [-3.8, 4.03, 8.74], [-3.8, 1.35, 8.74], [-3.8, 0.0, 10.68], [-1.9, 1.33, 10.69], [-1.9, 4.05, 10.69], [-1.9, 2.69, 12.57], [-3.8, 4.03, 12.57], [-3.8, 1.34, 12.57], [-3.78, 5.37, 14.44], [-1.9, 1.36, 14.49], [-1.9, 4.01, 14.5], [-1.88, 2.69, 16.44], [-3.85, 4.0, 16.34], [-3.81, 1.37, 16.33], [-3.93, 0.01, 18.08], [-2.01, 1.27, 18.36], [-1.94, 4.2, 18.15], [-7.6, 0.0, 6.95], [-5.7, 1.43, 6.84], [-5.7, 3.95, 6.84], [-5.7, 2.69, 8.89], [-7.6, 4.03, 8.74], [-7.6, 1.35, 8.74], [-0.0, 0.0, 10.68], [-5.7, 1.33, 10.69], [-5.7, 4.05, 10.69], [-5.7, 2.69, 12.57], [-7.6, 4.03, 12.57], [0.0, 1.34, 12.57], [-0.02, 0.0, 14.47], [-5.71, 1.31, 14.42], [-5.71, 4.06, 14.41], [-5.71, 2.68, 16.18], [-7.55, 4.03, 16.39], [-7.59, 1.34, 16.41], [-7.5, 5.35, 18.21], [-5.62, 1.49, 18.21], [-5.66, 3.88, 18.29], [-2.13, 0.89, 36.36], [-7.35, 3.58, 36.36], [-1.71, 4.22, 35.05], [-0.18, 1.54, 35.05], [-4.04, 3.64, 35.06], [-5.45, 0.95, 35.06], [-3.11, 1.53, 34.12], [-6.37, 4.22, 34.11], [-0.96, 0.15, 32.65], [-0.93, 2.84, 32.65], [-3.57, 4.16, 32.68], [-5.92, 1.46, 32.68], [-6.39, 4.23, 31.23], [-3.09, 1.54, 31.24], [-5.43, 0.94, 30.33], [-4.08, 3.6, 30.34], [-0.18, 1.56, 30.21], [-1.75, 4.22, 30.22], [-7.25, 3.62, 29.03], [-2.25, 0.92, 29.03], [-2.24, 3.61, 27.57], [-7.25, 0.93, 27.57], [-1.74, 1.53, 26.38], [-0.17, 4.24, 26.39], [-4.08, 0.92, 26.26], [-5.43, 3.63, 26.26], [-3.09, 4.22, 25.36], [-6.39, 1.54, 25.37], [-0.97, 2.84, 23.94], [-0.92, 0.16, 23.95], [-3.58, 1.46, 23.92], [-5.91, 4.16, 23.92], [-6.35, 1.53, 22.51], [-3.12, 4.24, 22.51], [-5.41, 3.61, 21.55], [-4.06, 0.94, 21.55], [-0.14, 4.24, 21.57], [-1.71, 1.55, 21.47], [-7.28, 0.89, 20.29], [-2.16, 3.64, 20.32]], "relaxed_positions_A": [[-3.8, 0.0, 6.95], [-1.9, 1.43, 6.84], [-1.9, 3.95, 6.84], [-1.9, 2.69, 8.89], [-3.8, 4.03, 8.74], [-3.8, 1.35, 8.74], [-3.8, 0.0, 10.68], [-1.9, 1.33, 10.69], [-1.9, 4.05, 10.69], [-1.9, 2.69, 12.57], [-3.8, 4.03, 12.57], [-3.8, 1.34, 12.57], [-3.77, 5.37, 14.45], [-1.9, 1.37, 14.52], [-1.89, 4.01, 14.52], [-1.87, 2.69, 16.48], [-3.85, 4.0, 16.36], [-3.81, 1.38, 16.35], [-3.94, 0.01, 18.08], [-2.03, 1.26, 18.43], [-1.96, 4.24, 18.15], [-7.6, 0.0, 6.95], [-5.7, 1.43, 6.84], [-5.7, 3.95, 6.84], [-5.7, 2.69, 8.89], [-7.6, 4.03, 8.74], [-7.6, 1.35, 8.74], [-0.0, 0.0, 10.68], [-5.7, 1.33, 10.69], [-5.7, 4.05, 10.69], [-5.7, 2.69, 12.57], [-7.6, 4.03, 12.57], [0.0, 1.34, 12.57], [-0.03, 0.01, 14.47], [-5.71, 1.31, 14.43], [-5.71, 4.07, 14.42], [-5.71, 2.7, 16.17], [-7.55, 4.03, 16.4], [-7.58, 1.35, 16.42], [-7.51, 5.36, 18.22], [-5.63, 1.47, 18.2], [-5.69, 3.89, 18.3], [-2.13, 0.89, 36.36], [-7.35, 3.58, 36.36], [-1.7, 4.23, 35.05], [-0.17, 1.54, 35.05], [-4.03, 3.65, 35.06], [-5.44, 0.96, 35.06], [-3.11, 1.53, 34.12], [-6.36, 4.22, 34.11], [-0.95, 0.15, 32.65], [-0.92, 2.84, 32.65], [-3.57, 4.16, 32.68], [-5.92, 1.47, 32.68], [-6.38, 4.23, 31.23], [-3.09, 1.54, 31.24], [-5.42, 0.95, 30.34], [-4.08, 3.6, 30.34], [-0.17, 1.56, 30.22], [-1.74, 4.22, 30.22], [-7.25, 3.62, 29.03], [-2.24, 0.92, 29.04], [-2.24, 3.61, 27.57], [-7.24, 0.93, 27.57], [-1.73, 1.53, 26.38], [-0.17, 4.24, 26.39], [-4.08, 0.92, 26.26], [-5.42, 3.63, 26.26], [-3.08, 4.22, 25.37], [-6.38, 1.55, 25.37], [-0.96, 2.87, 23.92], [-0.91, 0.19, 23.93], [-3.56, 1.45, 23.92], [-5.91, 4.14, 23.93], [-6.35, 1.54, 22.48], [-3.1, 4.25, 22.49], [-5.38, 3.61, 21.56], [-4.06, 0.94, 21.55], [-0.1, 4.27, 21.52], [-1.72, 1.57, 21.43], [-7.27, 0.93, 20.28], [-2.14, 3.66, 20.3]], "largest_force_eV_per_A": 0.054}, "run_times": ["structure search with the learned potential PET-MAD and D3 (82 atoms): 163 s on 16 vCPUs (AMD EPYC).", "r²SCAN+rVV10 relaxation of a slab in our DFT code, 3 runs (40 to 82 atoms): 36 to 134 s each on 16 vCPUs (AMD EPYC).", "r²SCAN+rVV10 single point of a slab in our DFT code, 3 runs (40 to 82 atoms): 33 to 157 s each on 16 vCPUs (AMD EPYC, Intel Xeon)."]}